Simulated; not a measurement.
{"material": "amorphous SiO₂/largely crystalline HfO₂ with an oxide layer of 75% Al and 25% Lu", "family": "dipole layers between amorphous silica and largely crystalline hafnia", "design": {"dopant": "Al", "codopant": "Lu", "share": 25}, "added_cations_1e14_per_cm2": {"Al": 5.44, "Lu": 1.81}, "method": "Learned potentials made this structure. NEP89 quenched the two films, and PET-MAD relaxed them, and then, with every mass set to 25 u, melted the middle of the stack at 5000 K, held it at 3200 K for 4.5 ps, cooled it to 1400 K in 9 ps and then to 100 K, and relaxed it. r²SCAN at 500 eV (PAW, Γ point, dipole correction) then relaxed it for up to 12 steps, towards 0.12 eV/Å. Atoms tagged 0 stayed where the potentials put them, and those tagged 2 moved as one body. The undoped stacks' and crystalline oxides' values were calculated beforehand in the DFT code, with the same PAW files. A threshold shift is the vacuum step of a blank, which is the same stack with a layer of HfO₂, less this stack's.", "check_against_measurements": "This method missed its check: for six elements, differences between mean shifts were 0.32 V off, where 0.25 was allowed and predicting no change gives 0.44. That supports a large change's direction, and not its size. The other quantities are unchecked. Measured with Al alone, in other stacks: +40 mV for each 10¹⁴/cm² (Suarez-Segovia et al., IEEE Electron Device Letters), and +0.12 V for 0.56 nm of its oxide (Zheng et al., IEEE Transactions on Electron Devices, 2022). No measured shift was compared for Lu.", "limits": "There is no silicon channel, gate metal or fixed charge, and the layer was put at the interface by hand. The potentials have no explicit long-range electrostatics. PET-MAD's energies favour large dipoles more than r²SCAN's do, so it probably exaggerates differences between layers. The slab's free faces can set its gap. The melt's height is fixed by an assumed volume for each oxide, which the added thickness mostly repeats.", "note": "This is one small glass. Its step scatters from glass to glass by 0.6 to 1.2 V, depending on the layer, so only the mean of many is a prediction. A state's shares are as the DFT code divides it among the atoms, and another division would give other shares.", "zero_of_the_shifts": "The blank only adds HfO₂ to HfO₂, which should shift nothing, yet its vacuum step lies 0.26 ± 0.05 V from that of the stack with no layer, for an unknown cause. So the zero of these shifts is unsure by about that much, and those from the blank were mostly more negative than the measured ones. This layer's mean shift is negative from the blank and positive from the stack with no layer, so the calculation doesn't show which way it moves a threshold.", "threshold_shift_of_all_cells_V": {"mean": -0.041, "standard_error": 0.077, "cells": 127, "mean_from_the_stack_with_no_layer": 0.223}, "r2SCAN": {"vacuum_step_hafnia_less_silica_eV": -1.662, "slab_gap_eV": 4.147, "highest_filled_state_shares": {"O": 0.95, "Si": 0.0, "Hf": 0.05, "Al": 0.0, "Lu": 0.0}, "lowest_empty_state_shares": {"O": 0.4, "Si": 0.0, "Hf": 0.6, "Al": 0.0, "Lu": 0.0}, "threshold_shift_V": 0.022, "largest_force_left_eV_per_angstrom": 0.109, "dopants": {"Al": {"effective_coordination_number": 4.39, "oxygen_bond_angstrom": 1.81, "share_of_its_oxygens_on_Si": 0.32, "share_of_its_oxygens_on_Hf": 0.72}, "Lu": {"effective_coordination_number": 4.6, "oxygen_bond_angstrom": 2.188, "share_of_its_oxygens_on_Si": 0.89, "share_of_its_oxygens_on_Hf": 0.33}}, "Si_O_Si_bridges": 40, "oxygens_on_one_Si": 16, "O_O_bonds": 0}, "HSE06_on_that_structure": {"vacuum_step_hafnia_less_silica_eV": -1.764, "slab_gap_eV": 5.205}, "structure_from_the_learned_potentials": {"cell_angstrom": [10.5, 10.5, 29.0], "elements": "O O Si O Si O Si O O O O Si O Si O O Si O O O O O O Si O O O O Si O O O Si Si Si O O Si O O Si O Si O O Si Si O O Si O Si Si O Si Si O O O O O O O O O O O Si O O Si Si O O Hf Hf O O O Hf Hf O O O O Hf Hf O Hf O Hf Hf O O O O O O O Hf Hf O O O O O O O O O Hf Hf O O O Hf Hf O O Hf O Hf O O O O Hf O Hf Hf O Hf Hf O O O O O Hf O Hf O O O Al Lu O Al O Al O O O O O O Al O Al O O O Al Lu", "tags": "00001100111011010101000000110000100001011011001110101111010001100100101011122122111212212221211121221111211112211212122221222111222112221212122111111111111111111111", "positions_angstrom": [[2.664, 7.051, 7.644], [5.564, 3.476, 8.115], [6.219, 0.589, 7.145], [2.446, 10.055, 9.055], [5.543, 2.704, 11.335], [6.59, 7.901, 14.22], [6.163, 3.412, 6.615], [1.375, 8.033, 5.611], [5.901, 1.21, 10.593], [6.731, 6.878, 10.337], [9.199, 3.646, 15.112], [8.824, 4.387, 7.433], [4.989, 8.404, 12.079], [5.283, 3.121, 15.853], [7.292, 1.156, 8.257], [4.411, 1.795, 15.691], [5.41, 6.345, 6.121], [4.126, 7.06, 10.007], [6.736, 7.254, 5.812], [0.098, 9.996, 10.376], [0.376, 8.959, 7.862], [8.032, 5.595, 8.113], [9.531, 3.603, 8.673], [0.558, 3.048, 8.695], [3.46, 4.846, 8.694], [6.916, 9.828, 6.411], [8.194, 2.59, 12.994], [5.389, 9.402, 17.497], [0.179, 8.973, 6.264], [4.008, 6.889, 5.427], [3.392, 2.081, 8.715], [5.607, 4.732, 5.797], [0.524, 3.947, 11.464], [7.649, 8.38, 6.603], [3.836, 6.4, 8.571], [9.908, 4.815, 6.292], [5.872, 1.86, 6.148], [0.314, 6.883, 10.825], [5.21, 6.528, 7.72], [1.341, 7.771, 9.963], [8.288, 3.006, 11.429], [7.77, 8.082, 8.213], [5.289, 7.033, 11.147], [9.322, 6.958, 10.079], [9.162, 8.438, 5.965], [3.307, 0.58, 8.093], [7.922, 6.829, 9.211], [10.472, 7.596, 12.243], [8.514, 1.642, 10.583], [0.934, 4.253, 6.187], [7.041, 4.942, 13.914], [4.21, 3.451, 8.979], [7.348, 0.744, 9.836], [7.333, 10.104, 12.906], [1.042, 9.26, 9.32], [7.616, 9.163, 14.236], [0.987, 2.714, 5.565], [4.366, 3.451, 10.577], [1.383, 4.032, 7.716], [1.86, 5.415, 5.553], [4.829, 0.07, 7.841], [1.052, 3.013, 10.23], [6.85, 3.62, 11.051], [2.594, 0.757, 6.638], [7.766, 3.491, 6.633], [2.769, 9.608, 17.54], [0.278, 0.039, 5.758], [2.464, 6.873, 6.024], [5.137, 5.848, 12.209], [0.528, 1.597, 7.947], [7.811, 3.588, 14.197], [1.073, 1.298, 6.417], [2.608, 3.824, 18.993], [9.219, 4.729, 17.718], [8.426, 5.083, 19.523], [2.542, 8.739, 23.152], [1.072, 8.742, 21.758], [7.941, 0.381, 19.617], [9.042, 8.75, 21.551], [2.544, 1.737, 23.151], [9.064, 9.138, 19.449], [10.395, 0.238, 19.873], [1.46, 3.732, 15.975], [1.396, 10.491, 23.573], [9.407, 4.126, 11.303], [2.543, 5.235, 23.149], [10.46, 3.489, 22.036], [4.395, 1.306, 18.203], [7.796, 5.241, 23.136], [3.841, 6.988, 23.522], [5.206, 6.99, 22.046], [4.139, 10.481, 16.383], [3.84, 10.488, 23.527], [10.26, 3.398, 19.906], [1.588, 1.589, 18.233], [2.59, 10.355, 19.884], [9.043, 1.74, 21.554], [8.066, 8.684, 17.875], [1.075, 5.238, 21.753], [5.204, 10.49, 22.049], [4.672, 5.194, 18.955], [4.386, 9.714, 14.451], [5.343, 10.391, 20.021], [6.647, 5.588, 19.045], [3.788, 8.744, 21.566], [0.936, 5.574, 14.256], [7.778, 3.022, 19.267], [5.024, 3.244, 19.936], [7.036, 1.203, 17.427], [6.318, 8.741, 21.753], [5.207, 3.489, 22.046], [0.043, 7.35, 14.374], [6.859, 2.77, 15.273], [6.32, 1.738, 21.759], [0.258, 8.912, 18.232], [10.461, 6.99, 22.035], [4.069, 9.061, 19.254], [9.093, 6.993, 23.504], [6.65, 10.488, 23.571], [7.795, 8.741, 23.138], [9.046, 5.242, 21.551], [8.069, 3.026, 17.081], [1.396, 3.49, 23.573], [9.091, 10.492, 23.514], [3.792, 1.736, 21.565], [1.219, 5.652, 17.606], [0.824, 3.55, 17.985], [4.552, 4.274, 14.989], [7.798, 1.739, 23.142], [10.458, 10.492, 22.039], [3.84, 3.485, 23.522], [2.531, 5.756, 15.885], [3.135, 1.964, 19.535], [6.32, 5.241, 21.752], [6.651, 3.493, 23.567], [1.398, 6.987, 23.567], [5.822, 3.611, 17.33], [9.091, 3.491, 23.507], [10.334, 7.027, 17.471], [3.792, 5.236, 21.566], [6.214, 1.604, 19.213], [1.074, 1.741, 21.757], [6.652, 6.992, 23.566], [4.54, 7.124, 19.745], [5.319, 5.428, 13.887], [9.098, 9.358, 11.626], [1.015, 5.457, 11.11], [1.333, 10.328, 18.606], [9.331, 6.886, 15.804], [0.443, 3.905, 14.523], [3.898, 5.797, 17.29], [4.068, 6.682, 14.528], [1.409, 7.546, 15.847], [0.79, 3.304, 12.909], [9.196, 8.89, 13.933], [7.569, 9.739, 10.238], [9.249, 1.77, 19.618], [9.518, 6.926, 19.494], [4.867, 8.095, 13.907], [7.33, 10.077, 15.494], [5.172, 2.192, 12.788], [9.651, 2.076, 17.75], [7.088, 9.91, 17.164], [5.386, 0.104, 12.58]]}, "structure_after_r2SCAN": {"cell_angstrom": [10.5, 10.5, 29.0], "elements": "O O Si O Si O Si O O O O Si O Si O O Si O O O O O O Si O O O O Si O O O Si Si Si O O Si O O Si O Si O O Si Si O O Si O Si Si O Si Si O O O O O O O O O O O Si O O Si Si O O Hf Hf O O O Hf Hf O O O O Hf Hf O Hf O Hf Hf O O O O O O O Hf Hf O O O O O O O O O Hf Hf O O O Hf Hf O O Hf O Hf O O O O Hf O Hf Hf O Hf Hf O O O O O Hf O Hf O O O Al Lu O Al O Al O O O O O O Al O Al O O O Al Lu", "tags": "00001100111011010101000000110000100001011011001110101111010001100100101011122122111212212221211121221111211112211212122221222111222112221212122111111111111111111111", "positions_angstrom": [[2.664, 7.051, 7.644], [5.564, 3.476, 8.115], [6.219, 0.589, 7.145], [2.446, 10.055, 9.055], [5.604, 2.745, 11.349], [6.947, 7.934, 14.186], [6.163, 3.412, 6.615], [1.375, 8.033, 5.611], [5.941, 1.307, 10.506], [6.81, 6.842, 10.32], [9.663, 3.811, 15.052], [8.824, 4.387, 7.433], [5.189, 8.339, 12.064], [5.792, 3.245, 15.944], [7.292, 1.156, 8.257], [5.007, 1.863, 15.772], [5.41, 6.345, 6.121], [4.181, 7.008, 10.03], [6.736, 7.254, 5.812], [0.084, 9.987, 10.356], [0.376, 8.959, 7.862], [8.032, 5.595, 8.113], [9.531, 3.603, 8.673], [0.558, 3.048, 8.695], [3.46, 4.846, 8.694], [6.916, 9.828, 6.411], [8.445, 2.601, 13.04], [6.167, 9.474, 17.657], [0.179, 8.973, 6.264], [4.008, 6.889, 5.427], [3.392, 2.081, 8.715], [5.607, 4.732, 5.797], [0.649, 3.97, 11.43], [7.649, 8.38, 6.603], [3.836, 6.4, 8.571], [9.908, 4.815, 6.292], [5.872, 1.86, 6.148], [0.375, 6.884, 10.794], [5.21, 6.528, 7.72], [1.394, 7.799, 9.952], [8.396, 3.014, 11.472], [7.77, 8.082, 8.213], [5.384, 6.958, 11.132], [9.384, 6.976, 10.045], [9.162, 8.438, 5.965], [3.307, 0.58, 8.093], [7.974, 6.826, 9.193], [10.539, 7.561, 12.231], [8.561, 1.675, 10.571], [0.934, 4.253, 6.187], [7.422, 5.012, 13.848], [4.21, 3.451, 8.979], [7.388, 0.794, 9.832], [7.541, 10.179, 12.948], [1.047, 9.266, 9.306], [7.872, 9.262, 14.271], [0.987, 2.714, 5.565], [4.431, 3.485, 10.574], [1.383, 4.032, 7.716], [1.86, 5.415, 5.553], [4.829, 0.07, 7.841], [1.098, 2.985, 10.21], [6.944, 3.637, 11.154], [2.594, 0.757, 6.638], [7.766, 3.491, 6.633], [3.573, 9.738, 17.502], [0.278, 0.039, 5.758], [2.464, 6.873, 6.024], [5.32, 5.767, 12.197], [0.528, 1.597, 7.947], [8.235, 3.696, 14.205], [1.073, 1.298, 6.417], [3.368, 3.967, 18.913], [9.844, 4.888, 17.72], [9.088, 5.256, 19.529], [3.331, 8.882, 23.14], [1.86, 8.885, 21.746], [8.701, 0.52, 19.599], [9.831, 8.893, 21.539], [3.332, 1.88, 23.139], [9.852, 9.315, 19.423], [11.159, 0.398, 19.849], [1.965, 3.905, 15.916], [2.185, 10.634, 23.561], [9.525, 4.128, 11.319], [3.332, 5.378, 23.137], [11.248, 3.632, 22.024], [5.16, 1.418, 18.254], [8.585, 5.384, 23.124], [4.63, 7.131, 23.51], [5.994, 7.133, 22.034], [4.995, 10.502, 16.329], [4.628, 10.631, 23.515], [11.031, 3.51, 19.881], [2.318, 1.728, 18.207], [3.339, 10.506, 19.871], [9.831, 1.883, 21.542], [9.009, 8.953, 17.696], [1.863, 5.381, 21.741], [5.992, 10.632, 22.037], [5.323, 5.298, 18.849], [4.79, 9.748, 14.401], [6.114, 10.517, 20.042], [7.329, 5.707, 19.01], [4.577, 8.886, 21.554], [1.378, 5.74, 14.193], [8.509, 3.169, 19.28], [5.764, 3.382, 19.946], [7.753, 1.36, 17.434], [7.107, 8.884, 21.741], [5.996, 3.632, 22.034], [0.421, 7.477, 14.363], [7.371, 2.951, 15.382], [7.109, 1.881, 21.747], [1.072, 9.013, 18.287], [11.25, 7.133, 22.023], [4.827, 9.182, 19.259], [9.882, 7.136, 23.492], [7.439, 10.63, 23.559], [8.584, 8.884, 23.126], [9.835, 5.385, 21.539], [8.742, 3.208, 17.095], [2.184, 3.633, 23.561], [9.88, 10.635, 23.502], [4.581, 1.879, 21.553], [1.794, 5.803, 17.626], [1.529, 3.677, 17.977], [5.0, 4.324, 15.037], [8.586, 1.882, 23.13], [11.246, 10.635, 22.027], [4.629, 3.628, 23.51], [3.031, 5.896, 15.885], [3.876, 2.093, 19.525], [7.109, 5.384, 21.74], [7.44, 3.636, 23.555], [2.187, 7.13, 23.555], [6.308, 3.821, 17.389], [9.88, 3.634, 23.495], [10.919, 7.196, 17.432], [4.581, 5.379, 21.554], [6.945, 1.738, 19.257], [1.863, 1.884, 21.745], [7.441, 7.134, 23.554], [5.271, 7.24, 19.715], [5.686, 5.436, 13.864], [9.139, 9.287, 11.625], [1.105, 5.466, 10.991], [2.132, 10.45, 18.558], [9.817, 6.944, 15.812], [0.904, 4.08, 14.486], [4.44, 5.992, 17.252], [4.471, 6.716, 14.512], [1.84, 7.693, 15.804], [1.054, 3.418, 12.872], [9.46, 9.016, 14.008], [7.508, 9.796, 10.33], [9.995, 1.918, 19.604], [10.136, 7.107, 19.456], [5.226, 8.126, 13.884], [7.417, 10.15, 15.527], [5.274, 2.124, 12.766], [10.342, 2.252, 17.7], [7.798, 10.066, 17.21], [5.597, 0.055, 12.387]]}, "run_times": ["melt and quench of 2 cells with the learned potential PET-MAD, 64 runs (164 atoms): 2,126 to 6,002 s each on 4 vCPUs (AMD EPYC, Intel Xeon).", "r²SCAN relaxation, 128 runs (164 atoms): 113 to 1,000 s each on 16 vCPUs (AMD EPYC, Intel Xeon).", "HSE06 single point, 4 runs (164 atoms): 379 to 558 s each on 16 vCPUs (AMD EPYC)."]}